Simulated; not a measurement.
{"conductor": "Nb (bcc)", "boundary": "Σ57 (774)[1-10] symmetric tilt boundary", "disorientation_deg": 44.0, "series": ["The resistance of grain boundaries in Nb (bcc): symmetric tilt about [1-10]", "The resistance of the Σ57 (774)[1-10] symmetric tilt boundary in cubic conductors"], "method": "Landauer transmission at zero bias between two semi-infinite perfect crystals, from plane-wave PAW DFT in our DFT code, in r²SCAN, PBEsol and LAK (the meta-GGA of Lebeda, Aschebrock and Kümmel), all on one structure. The junction's potential comes from a slab of 176 atoms, with about 15 Å or more of each crystal, k-points that span 38 Å or more, a Gaussian smearing of 0.1 eV and no search for lower electronic states. Each crystal's potential comes from a bulk run of its own. The plane waves fade out smoothly around 330 eV in r²SCAN, 300 eV in PBEsol and 570 eV in LAK. The conductance per area, G, is averaged over the electrons' energies at 300 K, with the atoms at rest, and is summed over 244 inequivalent k-points in r²SCAN, which the program refined. With G₁ and G₂ the perfect crystals' ballistic conductances, the specific resistance is 1/G − (1/G₁ + 1/G₂)/2, a formula that takes the arriving electrons' directions to be randomised. 1 fΩ m² is 10⁻¹⁵ Ω m². In r²SCAN, PBEsol and LAK we left out the program's second self-consistent run, at 300 K and on refined k-points.", "structure_found_by": "The clean boundary is flat, ordered and at 0 K. 1,068 trials on interatomic potentials, ranked by the learned potential PET-MAD, proposed its forms. r²SCAN relaxed the best in a periodic bicrystal, whose boundaries are about 13 Å apart, and this is the lowest that ended soundly, or the simplest that ties with it. It was then set between two perfect crystals at r²SCAN's lattice, which were held at the offset of that bicrystal's grains, and r²SCAN relaxed the 25 Å between them again, in a slab with about 7 Å or more of each.", "tests": "On 15 ordered grain boundaries in 11 conductors, 25 Å of each crystal in the slab changed the resistance by at most 0.5%. Relaxing a region about 10 Å thicker around each of those boundaries changed its resistance by at most 2%. As a second code, SIESTA with TBtrans repeated 200 of our smaller ordered boundaries in PBEsol, on the same structures and by the same formula. Of those, 95 had a guest, and 183 were drawn at random. It gave no result on 2 more. Our DFT code's whole resistance differed from SIESTA's by a median 1.3%, and by at most 20%.", "lab_check": "This method missed its lab check. As a share of what measured polycrystals show for each boundary crossed, which is itself uncertain by up to twofold, the median resistance of clean coincidence boundaries was about 90% in Al, 20% in Cu and 20% in Ni. Against less certain measurements it was about 50% in Au and 80% in Mo. Aluminium's coherent twin resisted 9 times as much as in its one measurement, in each of two programs. Earlier studies by this method missed too, as real boundaries in bulk metals resisted more than the calculated ones.", "doubts": ["Some of these results are doubtful; see the notes after them."], "results": {"r²SCAN": {"specific_resistance_fOhm_m2": 0.549, "conductance_per_fOhm_m2": 0.9226, "perfect_crystal's_ballistic_conductance_per_fOhm_m2": 1.87, "percent_of_channels_reflected": 50.6, "program's_estimate_of_the_k_sum's_error_in_the_conductance_percent": 0.6}, "PBEsol": {"specific_resistance_fOhm_m2": 0.535, "conductance_per_fOhm_m2": 0.9397, "perfect_crystal's_ballistic_conductance_per_fOhm_m2": 1.89, "percent_of_channels_reflected": 50.3, "program's_estimate_of_the_k_sum's_error_in_the_conductance_percent": 0.7}, "LAK": {"specific_resistance_fOhm_m2": 0.563, "conductance_per_fOhm_m2": 0.9032, "perfect_crystal's_ballistic_conductance_per_fOhm_m2": 1.84, "percent_of_channels_reflected": 50.9, "program's_estimate_of_the_k_sum's_error_in_the_conductance_percent": 0.7}}, "range_across_methods_as_percent_of_their_mean": 5.1, "resistivity_that_one_such_boundary_across_a_line_every_10_nm_would_add_uOhm_cm": {"r²SCAN": 5.49, "PBEsol": 5.35, "LAK": 5.63}, "copper_calculated_likewise": {"boundary": "Σ5 (210)[001] symmetric tilt boundary", "specific_resistance_fOhm_m2": {"r²SCAN": 0.142, "PBEsol": 0.14, "LAK": 0.146}, "this_boundary's_over_that": {"r²SCAN": 3.9, "PBEsol": 3.8, "LAK": 3.9}}, "the_boundary": {"about": "In r²SCAN, for the clean boundary in the periodic bicrystal. A bond joins atoms within 3.99 Å. An atom is disturbed if its neighbours lie, as a root mean square, over a tenth of the shortest bond from their places in either grain.", "lattice_constants_A": [3.303, 3.303, 3.303], "energy_J_m2": 1.24, "excess_volume_A3_per_A2": 0.1, "repeat's_area_A2": 58.3, "the_boundary's_plane_is": "no mirror or glide plane", "disturbed_atoms_per_nm2": 24.0, "net_bonds_missing_per_nm2": 1.7, "shortest_distances_A": {"bicrystal": {"Nb–Nb": 2.49}, "bulk": {"Nb–Nb": 2.86}}}, "its_electrons": {"method": "r²SCAN", "percent_reflected_at_0.15_eV_below_the_Fermi_level_at_it_and_0.15_eV_above": [52, 51, 50], "least_and_most_Bader_charge_e": {"between_the_crystals": {"Nb": [-0.21, 0.2]}, "in_the_lower_crystal": {"Nb": 0.0}}}, "structure": {"repeat_in_the_plane_A": [[4.6718, 0.0, 0.0], [-2.3359, 12.4702, 0.0]], "lower_crystal": {"fills_the_heights_below_A": 0.668, "vectors_A": [[-4.6718, 0.0, 0.0], [-2.3359, -12.4702, 0.0], [0.0, 5.4694, 0.3094]], "atoms_A": [["Nb", -0.224, 9.735, 6.392]]}, "atoms_between_A": [["Nb", -0.225, 11.058, 0.802], ["Nb", 2.113, 4.056, 1.131], ["Nb", 2.111, 9.516, 1.417], ["Nb", -0.228, 2.522, 1.757], ["Nb", -0.219, 7.975, 2.04], ["Nb", 2.103, 0.987, 2.38], ["Nb", 2.121, 6.437, 2.684], ["Nb", 2.101, 11.905, 2.982], ["Nb", -0.22, 4.903, 3.317], ["Nb", -0.229, 10.359, 3.584], ["Nb", 2.106, 3.38, 3.953], ["Nb", 2.12, 8.821, 4.2], ["Nb", -0.241, 1.842, 4.564], ["Nb", -0.205, 7.296, 4.834], ["Nb", 2.087, 0.298, 5.14], ["Nb", 2.126, 5.787, 5.484], ["Nb", 2.099, 11.222, 5.726], ["Nb", -0.227, 4.276, 6.141], ["Nb", -0.212, 9.692, 6.348], ["Nb", 2.085, 2.747, 6.714], ["Nb", 2.14, 8.166, 7.003], ["Nb", 4.413, 1.199, 7.304], ["Nb", -0.189, 6.666, 7.676], ["Nb", -0.242, 12.111, 7.871], ["Nb", 2.125, 5.166, 8.322], ["Nb", 2.12, 10.568, 8.493], ["Nb", -0.273, 3.665, 8.935], ["Nb", -0.199, 9.049, 9.135], ["Nb", 2.051, 2.145, 9.391], ["Nb", 2.173, 7.537, 9.883], ["Nb", 4.42, 0.546, 10.05], ["Nb", -0.186, 6.033, 10.454], ["Nb", -0.228, 11.459, 10.536], ["Nb", 2.122, 4.564, 11.28], ["Nb", 2.194, 9.97, 11.427], ["Nb", -0.331, 2.995, 11.703], ["Nb", -0.139, 8.433, 11.805], ["Nb", 2.029, 1.509, 11.88], ["Nb", 0.0, 11.033, 13.093], ["Nb", 0.0, 5.507, 13.093], ["Nb", 0.0, 0.053, 13.093], ["Nb", 2.336, 7.074, 13.093], ["Nb", 2.643, 1.509, 14.305], ["Nb", 0.139, 8.433, 14.38], ["Nb", 0.331, 2.995, 14.482], ["Nb", 2.478, 9.97, 14.758], ["Nb", 2.55, 4.564, 14.905], ["Nb", 0.228, 11.459, 15.649], ["Nb", 0.186, 6.033, 15.731], ["Nb", 0.252, 0.546, 16.136], ["Nb", 2.499, 7.537, 16.302], ["Nb", 2.621, 2.145, 16.794], ["Nb", 0.199, 9.049, 17.05], ["Nb", 0.273, 3.665, 17.25], ["Nb", 2.552, 10.568, 17.692], ["Nb", 2.547, 5.166, 17.863], ["Nb", 0.242, 12.111, 18.315], ["Nb", 0.189, 6.666, 18.509], ["Nb", 0.259, 1.199, 18.882], ["Nb", 2.532, 8.166, 19.183], ["Nb", 2.586, 2.747, 19.471], ["Nb", 0.212, 9.692, 19.837], ["Nb", 0.227, 4.276, 20.044], ["Nb", -2.099, 11.222, 20.459], ["Nb", 2.546, 5.787, 20.702], ["Nb", 2.585, 0.298, 21.045], ["Nb", 0.205, 7.296, 21.351], ["Nb", 0.241, 1.842, 21.622], ["Nb", 2.552, 8.821, 21.985], ["Nb", 2.566, 3.38, 22.232], ["Nb", 0.229, 10.359, 22.601], ["Nb", 0.22, 4.903, 22.868], ["Nb", -2.101, 11.905, 23.203], ["Nb", 2.551, 6.437, 23.501], ["Nb", 2.569, 0.987, 23.805], ["Nb", 0.219, 7.975, 24.145], ["Nb", 0.228, 2.522, 24.428], ["Nb", 2.561, 9.516, 24.768], ["Nb", 2.559, 4.056, 25.054], ["Nb", 0.225, 11.058, 25.383]], "upper_crystal": {"fills_the_heights_above_A": 25.517, "vectors_A": [[4.6718, 0.0, 0.0], [2.3359, 12.4702, 0.0], [0.0, -5.4694, 0.3094]], "atoms_A": [["Nb", 2.56, 2.735, 19.484]]}}, "notes_on_the_results": {"doubts": ["In the transmission's longer slab r²SCAN leaves a force of 0.13 eV/Å on a relaxed atom."]}, "run_times": ["r²SCAN relaxation between two leads, in our DFT code (126 atoms): 295 s on 32 vCPUs (AMD EPYC 9755).", "r²SCAN transmission in our DFT code (176 atoms): 278 s on one H100.", "PBEsol transmission in our DFT code (176 atoms): 252 s on one H100.", "LAK transmission in our DFT code (176 atoms): 312 s on one H100."]}